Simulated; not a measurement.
{"formula": "U2PH2Se", "space_group": "P-3m1", "property": "magnetic ground state among collinear orders", "method": {"name": "r²SCAN", "program": "dft", "known_error": "On compounds of Ce, Yb and the actinides in our tests, it told rightly whether a magnet has a net moment or is an antiferromagnet in 29 of 41, and gave moments to 30 of 43 that have no magnetic order. Its competing phases and elements may have used any of our builds. Put on one zero, their energies agreed within 0.13 meV per atom in nine of ten, but about one magnetic run in fifty ended in another state."}, "notes": ["The moments are spins alone, and a site's is that within a sphere whose radius is about 0.4 of its atom's shortest bond.", "The values with spin–orbit coupling rest on a further run, with no atom moved and the spins started along c. All the others leave it out. A small change in an actinide's spin doesn't show that the coupling matters little.", "A partly filled 5f shell has several states in r²SCAN, and a calculation can end in one that is up to 0.1 eV per atom above the lowest, with another gap and another ranking of the magnetic orders. In our tests, r²SCAN's volumes for metals with moments on uranium ran from 4% too small to 7% too large.", "The moments on uranium are the spins alone, without the orbital moment, which opposes the spin and is usually as large or larger. The real moments on uranium, and their order, may be quite different, and in many such metals they vanish.", "DFT can miss strong correlation in the 5f bands of uranium, so the real states at the Fermi level may be quite different.", "r²SCAN can give a metal moments that are too large, or that the real one lacks, and can choose the wrong order."], "caution": "Some of these results are doubtful; see the notes after them.", "values": {"magnetic_order": "antiferromagnetic", "kind_of_order_is_decided_in_this_method": false, "net_moment_μB_per_formula_unit": 0.0, "site_moments_μB": {"U": [1.94, -1.94], "P": [0.11, -0.11]}, "with_spin_orbit": {"sizes_of_spin_moments_μB": {"U": 1.78}}, "without_it_on_the_same_k_points": {"sizes_of_spin_moments_μB": {"U": 1.94}}, "list_of_orders": [{"order": "the ground state's order (spins opposed in none of the U–U pairs at 3.89 Å, none at 4.27 Å, all at 4.63 Å and all at 6.04 Å)", "energy_meV_per_magnetic_atom": -2.6}, {"order": "parallel spins", "energy_meV_per_magnetic_atom": 0}, {"order": "spins opposed in none of the U–U pairs at 3.89 Å, all at 4.27 Å, none at 4.63 Å and none at 6.04 Å", "energy_meV_per_magnetic_atom": 23}, {"order": "spins opposed in 1/3 of the U–U pairs at 3.89 Å, 1/6 at 4.27 Å, 1/3 at 4.63 Å and 1/3 at 6.04 Å", "energy_meV_per_magnetic_atom": 27}]}, "structure": {"cell": {"a": 3.888, "c": 7.681}, "sites": [["U", "2d", "1/3", "2/3", 0.2365], ["P", "1a", 0, 0, 0], ["H", "2d", "1/3", "2/3", 0.7539], ["Se", "1b", 0, 0, 0.5]], "relaxed_in": "r²SCAN", "starting_structure": "a calculated one from the Alexandria database"}, "ground_state": {"method": "r²SCAN", "program": "dft", "energy_above_hull_meV_per_atom": 0}, "notes_on_the_results": {"notes": ["By their coarse meshes of k-points, the list's energies can be several meV off.", "The magnetic order is undecided, since the lowest states are too close to rank with confidence. One of them has a net moment of 5.0 μB per formula unit, and the values are for another. Spins are parallel out to 4.27 Å, and opposed in all of the U–U pairs at 4.63 Å and in none at 5.78 Å. The spins form (001) layers 3.6 to 4.0 Å apart, two up and two down. The pairs that Se bridges at over 140° are U–Se–U at 6.04 Å (180°), all opposed.", "This is the lowest state found from ten collinear starts. The list's distances and energies, per U, are from rougher runs with fewer k-points, on the structure relaxed from parallel spins. With the full k-points, and relaxed only where that promised a gain, this state lies 2.5 meV per U below parallel spins. Relaxing this order promised next to no gain, so its structure is the one to which the parallel start relaxed. The list leaves out further states, from +53 up."]}}